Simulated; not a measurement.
{"formula": "YBi3Se6", "space_group": "P2_1/m", "property": "spin–orbit splittings at the band edges", "method": {"name": "r²SCAN with spin–orbit coupling", "program": "dft", "known_error": "In our tests on 11 semiconductors with no atom heavier than tellurium, r²SCAN's split-off energies were typically 5% under the measured ones (in Carrier and Wei, arXiv:cond-mat/0403409), while its gaps are usually too narrow, and its spin splittings have had only one test against measurement (Sakano et al., arXiv:1205.3005)."}, "notes": ["The bands, and so the gap, were made self-consistent with spin–orbit coupling, with no atom moved.", "The crystal has an inversion, which with time reversal keeps every level twofold, so no band's spins are split.", "Coordinates of k are in the reciprocal axes of the conventional cell.", "The remaining notes are on the crystal's structure and ground state.", "Without spin–orbit coupling, the gap in r²SCAN+rVV10 of a compound of Pb, Bi or Po can be far wider than the real one, as it is in PbTe and Bi₂Te₃.", "With spin–orbit coupling a gap in r²SCAN+rVV10 is usually too narrow, so it needn't be nearer the real one than the gap without."], "caution": "Some of these results are doubtful; see the notes after them.", "values": {"r²SCAN_gap_without_the_coupling_eV": 1.16, "r²SCAN_gap_with_the_coupling_eV": 0.49, "valence_top_at": "zone-boundary point k = (0, 0, 0.5)", "conduction_bottom_at": "zone-boundary point k = (0.5, 0, 0)", "valence_spin_splitting_meV": 0, "valence_spin_splitting_coefficient_α_eV_Å": 0, "conduction_spin_splitting_meV": 0, "conduction_spin_splitting_coefficient_α_eV_Å": 0}, "structure": {"cell": {"a": 12.107, "b": 4.078, "c": 11.996, "beta": 107.11}, "sites": [["Y", "2e", 0.187, 0.25, 0.0378], ["Bi", "2e", 0.337, 0.25, 0.4323], ["Bi", "2e", 0.5937, 0.25, 0.1497], ["Bi", "2e", 0.9767, 0.25, 0.6933], ["Se", "2e", 0.1198, 0.25, 0.4736], ["Se", "2e", 0.2459, 0.25, 0.8067], ["Se", "2e", 0.5828, 0.25, 0.404], ["Se", "2e", 0.6165, 0.25, 0.9263], ["Se", "2e", 0.7799, 0.25, 0.7656], ["Se", "2e", 0.9641, 0.25, 0.1033]], "relaxed_in": "r²SCAN+rVV10", "starting_structure": "a calculated one from the Alexandria database"}, "ground_state": {"method": "r²SCAN+rVV10", "program": "dft", "energy_above_hull_meV_per_atom": 23, "magnetic_order": "none"}, "notes_on_the_results": {"notes": ["In so narrow a gap the coupling may have inverted the bands, which this calculation doesn't check.", "Without the coupling, neither edge is a threefold level that lies clear of the other bands, so no split-off energy is given.", "The remaining notes are on the crystal's structure and ground state.", "The ground state's band edges weren't searched for again with spin–orbit coupling, so its gap with that may be too wide."]}, "run_times": {"this_property": ["r²SCAN single point (20 atoms, 18 k-points): 25 s on 4 vCPUs (AMD EPYC).", "r²SCAN single point (20 atoms, 72 k-points): 14 s on 16 vCPUs (AMD EPYC).", "r²SCAN single point with band energies, 3 runs (20 atoms, 18 k-points): from 13 s (bands at 22 k-points) to 25 s (bands at 67 k-points) on 16 vCPUs (AMD EPYC), summing to 54 s.", "r²SCAN+SOC single point with band energies (20 atoms, 18 k-points, with a search for the band edges over many further k-points): 42 s on 16 vCPUs (AMD EPYC).", "Together these used 31 vCPU-minutes."]}}